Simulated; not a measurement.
{"formula": "AgS2O6F2", "space_group": "P2_1/c", "property": "surface energy and band edges", "of": {"face": "(1 0 -1)", "termination": "F (out of SOF), with O at 0.24 Å, O at 0.48 Å, SO (out of SOF) at 1.16 Å, SO at 1.44 Å, OF at 2.21 Å, O at 2.34 Å, 2 Ag at 2.59 Å, O at 2.83 Å, OF at 2.96 Å, SO at 3.74 Å and SOF at 4.00 Å beneath it as cut"}, "method": {"name": "r²SCAN on a slab, with HSE06 for the band edges that are marked so", "program": "dft"}, "notes": ["The cut isn't flat, but goes round some atoms.", "The cut breaks 4.8 Ag–O (2.17 to 2.20 Å) bonds per nm², for the two new faces together.", "The slab is bare and stoichiometric. A learned potential (PET-OMat) chose its cut and starting positions, from which r²SCAN relaxed it, with its middle held.", "The remaining notes are on the crystal's structure and ground state.", "r²SCAN can choose the wrong magnetic order, or give one to a crystal that really has none."], "caution": "Some of these results are doubtful; see the notes after them.", "values": {"surface_energy_J_per_m2": null, "ionisation_energy_eV": null, "electron_affinity_eV": null}, "structure": {"cell": {"a": 10.24, "b": 7.819, "c": 8.965, "beta": 113.46}, "sites": [["Ag", "2a", 0, 0, 0], ["Ag", "2d", 0.5, 0, 0.5], ["S", "4e", 0.1467, 0.2193, 0.3306], ["S", "4e", 0.344, 0.7344, 0.2034], ["O", "4e", 0.0255, 0.2045, 0.174], ["O", "4e", 0.1465, 0.1186, 0.9108], ["O", "4e", 0.2101, 0.6906, 0.6798], ["O", "4e", 0.282, 0.1744, 0.3311], ["O", "4e", 0.3515, 0.6641, 0.0567], ["O", "4e", 0.4709, 0.6641, 0.7957], ["F", "4e", 0.114, 0.0833, 0.4392], ["F", "4e", 0.3585, 0.5747, 0.3134]], "relaxed_in": "r²SCAN", "starting_structure": "a calculated one from the Materials Project", "slab": {"atoms": 132, "thickness_A": 23.9, "surface_cell": {"a": 7.82, "b": 10.59, "gamma": 90.0}}}, "ground_state": {"method": "r²SCAN", "program": "dft", "energy_above_hull_meV_per_atom": 0, "magnetic_order": "ferromagnetic", "kind_of_order_is_decided_in_this_method": false}, "notes_on_the_results": {"notes": ["The slab, or the cell that it's set against, may not have kept the crystal's state of spins and orbitals, since the slab has under a quarter of that cell's gap. So its figures are unreliable, and none is given as a value.", "The remaining notes are on the crystal's structure and ground state.", "The magnetic order is undecided, since the lowest states are too close to rank with confidence.", "Without a U, the gap in r²SCAN of a compound with moments on an open d shell can be several times too narrow."], "on_the_method": {"known_error": "None applies, since it gives no value."}}, "run_times": {"this_property": ["The learned potential PET-OMat, first guess at the structure, which DFT may not use (44 atoms): 12 s on 4 vCPUs (AMD EPYC).", "The learned potential PET-OMat, screening and relaxations of candidate slabs, 4 runs: from 4.5 min (at most 96 atoms, 1 face) to 14 min (at most 200 atoms, 4 faces) on 16 vCPUs, summing to 32 min.", "r²SCAN single point, 13 runs (spin-polarised): from 33 s (44 atoms, 60 k-points) to 4.4 min (132 atoms, 16 k-points, cell with vacuum) on 16 vCPUs (AMD EPYC), summing to 27 min.", "r²SCAN relaxation in a fixed cell, 6 runs (9 k-points, spin-polarised, cell with vacuum): from 2.5 min (88 atoms, 7 steps) to 5.5 min (132 atoms, 8 steps) on 16 vCPUs (AMD EPYC), summing to 24 min.", "r²SCAN single point with band energies, 5 runs (spin-polarised): from 18 s (44 atoms, 18 k-points, bands at 1 k-point) to 10 min (132 atoms, 12 k-points, bands at 17 k-points, cell with vacuum) on 16 vCPUs (AMD EPYC), summing to 25 min.", "HSE06 single point (44 atoms, 18 k-points, spin-polarised): 59 s on 32 vCPUs (AMD EPYC).", "HSE06 single point, 3 runs (88 atoms, spin-polarised, cell with vacuum): from 6.7 min (4 k-points) to 12 min (6 k-points) on 16 vCPUs (AMD EPYC), summing to 29 min.", "Together these used 37 vCPU-hours.", "These runs were for 3 cuts of its faces together."]}}